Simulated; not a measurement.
{"formula": "Sr3Al2As4", "space_group": "C2/c", "property": "large polarons", "method": {"name": "r²SCAN+rVV10, by Fröhlich's model and Feynman's solution of it, from the band masses, the Born charges and the vibrations at Γ, with the response to a field in r²SCAN", "program": "dft", "known_error": "In our tests on six simple semiconductors and halides, the electrons' coupling lay within 20% of the value that follows from measurements in five (listed by Devreese, arXiv:cond-mat/0004497) and was half of it in CuCl (whose measured phonon we took from memory), and holes, edges of d or f bands and compounds of Pb, Bi or Po weren't tested."}, "notes": ["Spin–orbit coupling is left out. Where an edge is made of the levels of As, other than s levels, it can change that carrier's mass severalfold, and the other values change with the mass.", "Masses are in electron masses, at the polar phonons' energy from each band edge, and α is the Fröhlich coupling. The model leaves out short-range forces, which can trap a carrier whatever its α.", "The remaining notes are on the crystal's structure and ground state.", "The gap in r²SCAN+rVV10 is typically 20 to 30% too narrow, by our tests."], "caution": "Some of these results are doubtful; see the notes after them.", "values": {"electron_frohlich_coupling": 1.23, "electron_polaron_binding_meV": 31, "electron_polaron_mass_m_e": 0.89, "hole_frohlich_coupling": 0.881, "hole_polaron_binding_meV": 22, "hole_polaron_mass_m_e": 0.41, "mean_longitudinal_polar_phonon_meV": 24}, "structure": {"cell": {"a": 13.5, "b": 10.442, "c": 6.806, "beta": 90.48}, "sites": [["Sr", "4e", 0, 0.0982, 0.25], ["Sr", "8f", 0.1221, 0.3704, 0.5381], ["Al", "8f", 0.205, 0.1234, 0.9189], ["As", "8f", 0.116, 0.3245, 0.0245], ["As", "8f", 0.159, 0.0822, 0.5741]], "relaxed_in": "r²SCAN+rVV10", "starting_structure": "a calculated one from the Materials Project"}, "ground_state": {"method": "r²SCAN+rVV10", "program": "dft", "energy_above_hull_meV_per_atom": 0, "magnetic_order": "none"}, "notes_on_the_results": {"notes": ["ε∞ is 8.02 and ε₀ is 15.1, and 1/ε∞ − 1/ε₀, as a mean over directions, is 0.0584. The longitudinal polar modes that screen most lie between 14 and 43 meV. One mean stands for them only roughly.", "Electrons, at Γ: the conductivity mass is 0.69, and α uses ⟨√m⟩² = 0.76. Summed over the polar modes, α is 1.23, and with a mean phonon of 24 meV the length √(ħ/2mω) is 14.3 Å. The polaron is bound by 30.6 meV, and its mass is 0.89. With the band's anisotropy, the coupling is taken to add to the polaron's mass as α = 1.41 would in a round band. By direction and band, the masses run from about 0.49 to 2.0 or more, so one mass stands for them only roughly.", "Holes, at Γ: the conductivity mass is 0.33, and α uses ⟨√m⟩² = 0.41. Summed over the polar modes, α is 0.88, and with a mean phonon of 25 meV the length √(ħ/2mω) is 19.2 Å. The polaron is bound by 22.3 meV, and its mass is 0.41. With the band's anisotropy, the coupling is taken to add to the polaron's mass as α = 1.20 would in a round band. By direction and band, the masses run from about 0.15 to 0.98 or more, so one mass stands for them only roughly.", "With so narrow a calculated gap, ε∞ and a light band's mass can be far off, and the polarons' values with them."]}, "run_times": {"this_property": ["r²SCAN+rVV10 finite-difference Γ-point phonons with their ground state (18 atoms, 50 k-points): 5.1 min on 16 vCPUs (AMD EPYC).", "r²SCAN DFPT permittivity and Born charges with their ground state (18 atoms, 50 k-points, further k-points of its own for the field's response): 3.0 min on 16 vCPUs (AMD EPYC).", "r²SCAN+rVV10 single point with band energies, 2 runs (18 atoms, 24 k-points): 9 s (bands at 15 k-points) and 25 s (bands at 105 k-points) on 16 vCPUs (AMD EPYC).", "Together these used 2.3 vCPU-hours."]}}